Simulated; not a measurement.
{"formula": "Tl2CeGeSe4", "space_group": "P2/m", "property": "effective masses", "method": {"name": "r²SCAN+rVV10 without spin–orbit coupling or phonons, as the bare bands' conductivity masses, averaged over each edge's carriers at 300 K", "program": "The DFT code and BoltzTraP2 26.3.1"}, "notes": ["A carrier's mass is the harmonic mean over directions.", "The distance to the next band is the least at one k-point, among the states within 0.1 eV of the edge.", "A density-of-states mass gives the effective density of states at 300 K, and can lie under the conductivity mass where a band isn't parabolic.", "Spin–orbit coupling on its heavy atoms can change the masses markedly.", "Values are capped at 50 mₑ. A heavier mass is only rough, and the interpolation's noise can make it far too light.", "Coordinates of k are in the reciprocal axes of the conventional cell.", "The remaining notes are on the crystal's structure and ground state.", "r²SCAN leaves the 4f electron of trivalent Ce at the Fermi level, which can make an insulator a metal. A partly filled 4f shell has several states in r²SCAN, and a calculation can end in one that is up to 0.1 eV per atom above the lowest.", "The ground state's two gaps alone don't show whether spin–orbit coupling has inverted the bands.", "With spin–orbit coupling a gap in r²SCAN+rVV10 is usually too narrow, unless the bands are inverted, so it needn't be nearer the real one than the gap without."], "caution": "Some of these results are doubtful; see the notes after them.", "structure": {"cell": {"a": 7.188, "b": 4.175, "c": 7.854, "beta": 107.42}, "sites": [["Tl", "1a", 0, 0, 0], ["Tl", "1e", 0.5, 0.5, 0], ["Ce", "1f", 0, 0.5, 0.5], ["Ge", "1g", 0.5, 0, 0.5], ["Se", "2m", 0.2386, 0, 0.7054], ["Se", "2n", 0.2648, 0.5, 0.2986]], "relaxed_in": "r²SCAN+rVV10", "starting_structure": "a calculated one from the Alexandria database"}, "values": {"electron_mass_mₑ": 23, "electron_masses_by_direction_mₑ": {"along b": 9.7, "at 2° from [101]": 39, "at 7° from [10−1]": "over 50"}, "electron_density_of_states_mass_mₑ": 19, "effective_density_of_conduction_states_at_300_K_per_cm3": 2.1e+21, "conduction_bottom_at": "zone-boundary point k = (0.5, 0.5, −0.5)", "distance_to_the_next_conduction_band_eV": 0.0, "hole_mass_mₑ": 0.6, "hole_masses_by_direction_mₑ": {"at 6° from [101]": 0.41, "along b": 0.44, "along [10−1]": 3.4}, "hole_density_of_states_mass_mₑ": 1.5, "effective_density_of_valence_states_at_300_K_per_cm3": 4.6e+19, "valence_top_at": "Γ", "distance_to_the_next_valence_band_eV": 0.58}, "ground_state": {"method": "r²SCAN+rVV10", "program": "dft", "energy_above_hull_meV_per_atom": 74, "magnetic_order": "none"}, "notes_on_the_results": {"notes": ["Electrons, whose edge lies at the zone-boundary point k = (0.5, 0.5, −0.5): 9.70 mₑ along b, 39.1 at 2° from [101] and 410 at 7° from [10−1], with a harmonic mean of 22.9. Their density-of-states mass, with all bands and valleys, is 18.9 mₑ. At the edge's own wavevector, the next band lies 0.02 eV higher. Among the states within 0.1 eV of the edge, that vertical distance falls to zero.", "HSE06 puts the valence top at zone-boundary point k = (0, 0.5, 0), so the holes' masses may differ from these.", "The gap of these bands, 0.34 eV, is well under HSE06's with spin–orbit coupling, 0.76, so their edges may be other states than the real ones, or have other shapes.", "The conduction band may be cerium's 4f, which r²SCAN misplaces.", "The remaining notes are on the crystal's structure and ground state.", "In r²SCAN+rVV10, a gap as narrow as this crystal's is often half the real one, or less.", "Its Ce comes out tetravalent, with no moment, which is doubtful in a compound without N, O, F or Cl: in our tests Ce was trivalent in all 30 such compounds that had a gap and a measured structure, though most of their formulas ask for that. So the real crystal, if it exists, may have moments on Ce, and then a narrower gap or none, whatever the method's usual error."], "on_the_method": {"known_error": "We have no test on bands as narrow as its electrons', whose masses depend strongly on the functional, and whose real carriers often hop as small polarons."}}, "run_times": {"this_property": ["r²SCAN+rVV10 single point with band energies, 5 runs (8 atoms, 100 k-points): from 6 s (bands at 74 k-points) to 26 s (bands at 320 k-points) on 16 vCPUs, summing to 95 s.", "BoltzTraP2, band interpolation and Boltzmann transport (8 atoms, 9 bands, 586 irreducible k-points): 8 s on 4 vCPUs (AMD EPYC).", "Together these used 26 vCPU-minutes."]}}